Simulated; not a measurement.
{"formula": "CsYTe3O8", "space_group": "R-3", "property": "an insulator's optical gap, which is its quasiparticle gap less the exciton's binding", "method": {"name": "G₀W₀ with the Bethe–Salpeter equation, starting from the crystal as relaxed in r²SCAN", "program": "dft", "as_run": ["Optical gap by G₀W₀ and the Bethe–Salpeter equation, in the DFT code, from r²SCAN's states on its structure from r²SCAN. Spin–orbit coupling, phonons and the ions' screening are left out."], "by_quantity": ["optical gap: G₀W₀ and the Bethe–Salpeter equation, for the lowest exciton, which may be dark or indirect"], "in_general": "The lowest singlet exciton's binding energy is taken off G₀W₀'s gap from r²SCAN, which copper can make 1 eV too low. Spin–orbit coupling, phonons and the ions' screening are left out. The result missed 45 measured optical gaps above 3 eV by 0.4 eV on average, against HSE06's 0.8. It was 0.3 eV too high in d⁰ and f⁰ oxides under 5 eV, probably partly because our basis is incomplete, and averaged 0.3 too low above 5 eV. The DFT code calculates the quasiparticle levels and solves the equation. Our own scripts extrapolate both in k-points and basis, subtract the binding from the gap, and use the Wannier–Mott formula for an exciton that is too wide.", "caveats": ["No parameter was fitted to measurement, but r²SCAN is G₀W₀'s usual start here because it came nearest to measured gaps in tests, which may have included this crystal."]}, "notes": ["Optical gap by G₀W₀ and the Bethe–Salpeter equation, in the DFT code, from r²SCAN's states on its structure from r²SCAN. Spin–orbit coupling, phonons and the ions' screening are left out."], "caution": "Some of these results are doubtful; see the notes after them.", "values": {"optical_gap_by_G₀W₀_and_the_Bethe–Salpeter_equation_in_eV": 4.55, "energy_of_the_lowest_direct_exciton_by_G₀W₀_and_the_Bethe–Salpeter_equation_in_eV": 4.59, "excess_of_the_least_direct_gap_over_the_band_gap_by_G₀W₀_before_the_exciton_in_eV": 0.04, "binding_energy_of_the_exciton_that_the_optical_gap_counts_in_eV": 0.8, "band_gap_by_G₀W₀_before_the_exciton_in_eV": 5.35, "is_found_to_have_a_dark_or_weak_lowest_exciton_with_no_bright_line_within_0.4_eV_(counted_as_no_if_its_brightness_isn't_calculated)": false}, "structure": {"cell": {"a": 7.341, "c": 29.149}, "sites": [["Cs", "6c", 0, 0, 0.1422], ["Y", "3a", 0, 0, 0], ["Y", "3b", 0, 0, 0.5], ["Te", "18f", 0.0011, 0.4972, 0.9402], ["O", "6c", 0, 0, 0.261], ["O", "6c", 0, 0, 0.383], ["O", "18f", 0.0062, 0.2486, 0.9515], ["O", "18f", 0.0413, 0.5244, 0.1227]], "relaxed_in": "r²SCAN", "starting_structure": "a measured one from the Crystallography Open Database"}, "notes_on_the_results": {"notes": ["Band gap by G₀W₀: 5.35 eV, indirect, from the zone-boundary point k = (0, 0.5, 1) to a point near k = (0.65, −0.29, 0.49). The least direct gap is 5.39 eV, at a point near k = (0.48, −0.19, 0.17). Other k-points, in another valley or along a flat band, lie so near an edge in energy that whether the gap is direct is too close to tell. Taken at face value, the valence band is about as high at a point near k = (0.14, 0.29, 0) as at the zone-boundary point k = (0, 0.5, 1). Here k is in the reciprocal axes of the conventional cell.", "On r²SCAN's bands, all moved by one shift, the equation binds the lowest singlet exciton by 0.80 eV below the least direct gap, with an electronic permittivity of 3.62 in the random-phase approximation, after numerical corrections to the 0.74 and 0.73 eV that meshes of 27 and 64 k-points give. G₀W₀'s own levels, by a run on a coarse mesh, hardly change that.", "Whether the lowest singlet is bright is not settled, since a finer mesh or more bands may change the order of the lowest levels.", "Optical gap: 4.55 eV, with a numerical error of about 0.09 eV. The binding energy is taken off the band gap, which lies a little under the least direct one.", "Spin–orbit coupling narrows r²SCAN's gap by 0.04 eV, which isn't included."], "on_the_method": {"uncertainty_of_the_calculation": {"optical gap": "0.09 eV"}}}, "run_times": {"this_calculation": ["G₀W₀@r²SCAN quasiparticle energies with their ground state, 4 runs (26 atoms): from 18 s (2×2×2 k-mesh, 1,146 bands, 100 eV screening cutoff) to 53 s (4 k-points, 2,298 bands, 165 eV screening cutoff) on 16 vCPUs (AMD EPYC), summing to 2.0 min.", "G₀W₀@r²SCAN quasiparticle energies with their ground state (26 atoms, 4 k-points, 1,146 bands, 100 eV screening cutoff): 18 s on 4 vCPUs (AMD EPYC).", "G₀W₀@r²SCAN quasiparticle energies with their ground state (26 atoms, 4 k-points, 4,433 bands, 260 eV screening cutoff): 75 s on 60 vCPUs (AMD EPYC).", "r²SCAN single point with band energies, 2 runs (26 atoms, 25 k-points): 6 s (bands at 2 k-points) and 7 s (bands at 4 k-points) on 4 vCPUs (AMD EPYC).", "r²SCAN single point with band energies, 3 runs (26 atoms, 81 k-points): from 6 s (bands at 1 k-point) to 13 s (bands at 8 k-points) on 16 vCPUs, summing to 30 s.", "r²SCAN DFPT permittivity and Born charges with their ground state (26 atoms, 32 k-points): 1.9 min on 16 vCPUs (AMD EPYC).", "BSE@r²SCAN singlet and triplet excitons with their ground state and RPA screening, 4 runs (26 atoms, 27 valence and 11 conduction bands, 364 empty bands in the screening, 50 eV screening cutoff): from 36 s (16 k-points) to 16 min (4×4×4 k-mesh) on 16 vCPUs, summing to 21 min.", "BSE@r²SCAN singlet and triplet excitons with their ground state and RPA screening (26 atoms, 16 k-points, 56 valence and 43 conduction bands, 1,188 empty bands in the screening, 110 eV screening cutoff): 3.0 min on 32 vCPUs (AMD EPYC).", "BSE@G₀W₀@r²SCAN singlet exciton with its quasiparticle energies and ground state (26 atoms, 3×3×3 k-mesh, 27 valence and 11 conduction bands, 1,030 empty bands in the screening, 100 eV screening cutoff): 37 min on 16 vCPUs (Intel Xeon).", "r²SCAN+SOC single point with band energies (26 atoms, 25 k-points, with a search for the band edges over many further k-points): 28 s on 16 vCPUs (AMD EPYC).", "Together these used 20 vCPU-hours."]}}